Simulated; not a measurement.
{"series": "Ions by the loss of MeCp from Co(MeCp)(CO)ₙ, in the gas", "what_changes": "the number of CO ligands, n", "about": "These values are gathered from the members' own records, and the series may have further members that aren't given here. A pair of members is compared in the methods that have both. The methods disagree on it if two put it in opposite orders, each by more than any stated margin, and it's otherwise too close to tell if one is within that margin. Signs are counted likewise. A percentage is null where the mean size is within the margin. Agreement between methods doesn't show that they're right.", "quantities": [{"quantity": "the threshold at 0 K of dissociative attachment, with the electron on what is lost, in eV", "methods_and_checks": ["A threshold is the least energy that an electron has to bring for the parts at rest, with no barrier or resonance calculated, and a negative one means that the step gives out energy. Single points in PySCF, in a triple-zeta basis with diffuse functions (quadruple zeta for CCSD(T)), on ωB97X-D3(BJ) structures, with a shared spin–orbit shift and, unless the value is vertical, zero-point energy. A member may never have been made. Each ion has the lowest form that any start reached. Other isomers weren't searched for, and may lie lower. Thresholds of attachment aren't checked against measurements."], "members": [{"member": "e⁻ + Co(MeCp) → Co + MeCp⁻", "note": "ωB97M-V is 0.35 eV from CCSD(T) for this value, so the main value is unsure.", "ωB97M-V": 1.32, "PBE0-D3(BJ)": 1.12, "r²SCAN-D4": 1.21, "B2GP-PLYP-D3(BJ)": 1.19, "CCSD(T)": 1.67}, {"member": "e⁻ + Co(MeCp)(CO) → Co(CO) + MeCp⁻", "note": "In the reference determinant of B2GP-PLYP-D3(BJ), Co(MeCp)(CO) is a mixture of spins (⟨S²⟩ is 2.17, against 2.00 for a pure triplet), which makes B2GP-PLYP-D3(BJ) less sure. In ωB97M-V, Co(CO) is a mixture of spins (⟨S²⟩ is 0.99, against 0.75 for a pure doublet), and no energy is corrected for that.", "ωB97M-V": 2.14, "PBE0-D3(BJ)": 2.22, "r²SCAN-D4": 2.29, "B2GP-PLYP-D3(BJ)": 2.34}, {"member": "e⁻ + Co(MeCp)(CO)2 → Co(CO)2 + MeCp⁻", "note": "In the reference determinant of B2GP-PLYP-D3(BJ), Co(CO)2 is a mixture of spins (⟨S²⟩ is 0.92, against 0.75 for a pure doublet), which makes B2GP-PLYP-D3(BJ) less sure.", "ωB97M-V": 1.7, "PBE0-D3(BJ)": 1.8, "r²SCAN-D4": 2.25, "B2GP-PLYP-D3(BJ)": 2.21}], "agreement": {"margin": 0.05, "all methods": {"on_each_member's_sign": {"agree": 3, "disagree": 0}, "on_each_pair's_order": {"agree": 2, "disagree": 0, "too_close_to_tell": 1}}, "PBE0-D3(BJ) against ωB97M-V": {"on_each_member's_sign": {"agree": 3, "disagree": 0}, "on_each_pair's_order": {"agree": 3, "disagree": 0}, "mean_difference": -0.00667, "mean_absolute_difference_as_percent_of_the_mean_size": 7.4, "mean_absolute_difference_in_changes_between_members_as_percent_of_their_mean_size": 36.6}, "r²SCAN-D4 against ωB97M-V": {"on_each_member's_sign": {"agree": 3, "disagree": 0}, "on_each_pair's_order": {"agree": 2, "disagree": 0, "too_close_to_tell": 1}, "mean_difference": 0.197, "mean_absolute_difference_as_percent_of_the_mean_size": 15.7, "mean_absolute_difference_in_changes_between_members_as_percent_of_their_mean_size": 80.5}, "B2GP-PLYP-D3(BJ) against ωB97M-V": {"on_each_member's_sign": {"agree": 3, "disagree": 0}, "on_each_pair's_order": {"agree": 3, "disagree": 0}, "mean_difference": 0.193, "mean_absolute_difference_as_percent_of_the_mean_size": 16.3, "mean_absolute_difference_in_changes_between_members_as_percent_of_their_mean_size": 78.0}}}, {"quantity": "the threshold at 0 K of dissociative ionisation, in eV", "methods_and_checks": ["A threshold is the least energy that an electron has to bring for the parts at rest, with no barrier or resonance calculated, and a negative one means that the step gives out energy. Single points in PySCF, in a triple-zeta basis with diffuse functions (quadruple zeta for CCSD(T)), on ωB97X-D3(BJ) structures, with a shared spin–orbit shift and, unless the value is vertical, zero-point energy. A member may never have been made. Each ion has the lowest form that any start reached. Other isomers weren't searched for, and may lie lower. The check that follows covers only the members that are marked as within it. On 16 measured thresholds of dissociative ionisation (of halomethanes, three hydrides and three carbonyls), ωB97M-V is off by a mean of 0.25 eV (2.1%), which passes the limit of 3% that was set beforehand, as do its trends."], "members": [{"member": "e⁻ + Co(MeCp) → Co⁺ + MeCp + 2 e⁻", "note": "ωB97M-V is 0.55 eV from CCSD(T) for this value, so the main value is unsure. CCSD(T) is unsure, since its triples move it by 0.65 eV for this value.", "ωB97M-V": 10.17, "PBE0-D3(BJ)": 10.29, "r²SCAN-D4": 10.69, "B2GP-PLYP-D3(BJ)": 10.26, "CCSD(T)": 10.72}, {"member": "e⁻ + Co(MeCp)(CO) → Co(CO)⁺ + MeCp + 2 e⁻", "note": "In the reference determinant of B2GP-PLYP-D3(BJ), Co(MeCp)(CO) is a mixture of spins (⟨S²⟩ is 2.17, against 2.00 for a pure triplet), which makes B2GP-PLYP-D3(BJ) less sure.", "ωB97M-V": 10.35, "PBE0-D3(BJ)": 10.55, "r²SCAN-D4": 11.07, "B2GP-PLYP-D3(BJ)": 10.64}, {"member": "e⁻ + Co(MeCp)(CO)2 → Co(CO)2⁺ + MeCp + 2 e⁻", "ωB97M-V": 9.96, "PBE0-D3(BJ)": 10.2, "r²SCAN-D4": 11.09, "B2GP-PLYP-D3(BJ)": 11.61}], "agreement": {"margin": 0.05, "all methods": {"on_each_member's_sign": {"agree": 3, "disagree": 0}, "on_each_pair's_order": {"agree": 1, "disagree": 2}}, "PBE0-D3(BJ) against ωB97M-V": {"on_each_member's_sign": {"agree": 3, "disagree": 0}, "on_each_pair's_order": {"agree": 3, "disagree": 0}, "mean_difference": 0.187, "mean_absolute_difference_as_percent_of_the_mean_size": 1.8, "mean_absolute_difference_in_changes_between_members_as_percent_of_their_mean_size": 30.8}, "r²SCAN-D4 against ωB97M-V": {"on_each_member's_sign": {"agree": 3, "disagree": 0}, "on_each_pair's_order": {"agree": 1, "disagree": 1, "too_close_to_tell": 1}, "mean_difference": 0.79, "mean_absolute_difference_as_percent_of_the_mean_size": 7.8, "mean_absolute_difference_in_changes_between_members_as_percent_of_their_mean_size": 156.4}, "B2GP-PLYP-D3(BJ) against ωB97M-V": {"on_each_member's_sign": {"agree": 3, "disagree": 0}, "on_each_pair's_order": {"agree": 1, "disagree": 2}, "mean_difference": 0.677, "mean_absolute_difference_as_percent_of_the_mean_size": 6.7, "mean_absolute_difference_in_changes_between_members_as_percent_of_their_mean_size": 400.0}}}, {"quantity": "the threshold at 0 K of dissociative attachment, with the electron on what remains, in eV", "methods_and_checks": ["A threshold is the least energy that an electron has to bring for the parts at rest, with no barrier or resonance calculated, and a negative one means that the step gives out energy. Single points in PySCF, in a triple-zeta basis with diffuse functions (quadruple zeta for CCSD(T)), on ωB97X-D3(BJ) structures, with a shared spin–orbit shift and, unless the value is vertical, zero-point energy. A member may never have been made. Each ion has the lowest form that any start reached. Other isomers weren't searched for, and may lie lower. Thresholds of attachment aren't checked against measurements."], "members": [{"member": "e⁻ + Co(MeCp) → Co⁻ + MeCp", "ωB97M-V": 1.92, "PBE0-D3(BJ)": 1.8, "r²SCAN-D4": 1.8, "B2GP-PLYP-D3(BJ)": 1.98, "CCSD(T)": 2.26}, {"member": "e⁻ + Co(MeCp)(CO) → Co(CO)⁻ + MeCp", "note": "In the reference determinant of B2GP-PLYP-D3(BJ), Co(MeCp)(CO) is a mixture of spins (⟨S²⟩ is 2.17, against 2.00 for a pure triplet), which makes B2GP-PLYP-D3(BJ) less sure. In ωB97M-V, Co(CO)⁻ is a mixture of spins (⟨S²⟩ is 2.25, against 2.00 for a pure triplet), and no energy is corrected for that.", "ωB97M-V": 3.13, "PBE0-D3(BJ)": 2.96, "r²SCAN-D4": 2.79, "B2GP-PLYP-D3(BJ)": 3.18}, {"member": "e⁻ + Co(MeCp)(CO)2 → Co(CO)2⁻ + MeCp", "note": "The methods disagree on the spin of Co(CO)2⁻: the triplet is lower in B2GP-PLYP-D3(BJ), by up to 0.11 eV. The relaxed Co(CO)2⁻ is taken as the singlet in every method. The double hybrid lies 1.61 eV outside the other functionals' range for this value. Either side may be wrong, as where one determinant describes a species badly. Its own record has more doubts.", "ωB97M-V": 2.62, "PBE0-D3(BJ)": 2.46, "r²SCAN-D4": 2.71, "B2GP-PLYP-D3(BJ)": 4.32}], "agreement": {"margin": 0.05, "all methods": {"on_each_member's_sign": {"agree": 3, "disagree": 0}, "on_each_pair's_order": {"agree": 2, "disagree": 1}}, "PBE0-D3(BJ) against ωB97M-V": {"on_each_member's_sign": {"agree": 3, "disagree": 0}, "on_each_pair's_order": {"agree": 3, "disagree": 0}, "mean_difference": -0.15, "mean_absolute_difference_as_percent_of_the_mean_size": 5.9, "mean_absolute_difference_in_changes_between_members_as_percent_of_their_mean_size": 4.1}, "r²SCAN-D4 against ωB97M-V": {"on_each_member's_sign": {"agree": 3, "disagree": 0}, "on_each_pair's_order": {"agree": 3, "disagree": 0}, "mean_difference": -0.123, "mean_absolute_difference_as_percent_of_the_mean_size": 7.2, "mean_absolute_difference_in_changes_between_members_as_percent_of_their_mean_size": 35.5}, "B2GP-PLYP-D3(BJ) against ωB97M-V": {"on_each_member's_sign": {"agree": 3, "disagree": 0}, "on_each_pair's_order": {"agree": 2, "disagree": 1}, "mean_difference": 0.603, "mean_absolute_difference_as_percent_of_the_mean_size": 23.6, "mean_absolute_difference_in_changes_between_members_as_percent_of_their_mean_size": 136.4}}}]}